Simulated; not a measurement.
{"fragment": "BI", "formula": "BI", "face": "Mo(321)", "about": "Part of a network of reactions for the thermal atomic layer deposition of Mo on itself. The slab was cut from the crystal at rev-vdW-DF2's lattice (a = 3.149 Å), and is 8.2 Å thick, with its lowest 45% of atoms held. It has narrow (110) terraces, between close-packed steps. In rev-vdW-DF2's tests of this slab with Cl, CO and an adatom, a finer k-mesh than the energies' moved an energy of adsorption by up to 0.02 eV (0.9%), a wider cell (where the site was the same) by 0.010 eV (0.5%), and more held layers by 0.007 eV (0.4%), where the percentages are of those energies' mean size.", "method": "Plane-wave PAW DFT. rev-vdW-DF2 made the structures and vibrations, from starts that learned potentials proposed, and r²SCAN+rVV10, optB88-vdW and RPBE are single points on those structures. optB88-vdW is close kin to rev-vdW-DF2, so their agreement shows little, and RPBE has no dispersion, so it binds large fragments too weakly. A star marks what is adsorbed. Each fragment is alone in its cell on a clean face, where a film that grows is crowded and rough. Energies are electronic, with no zero-point energy unless they say so. The slab is Mo66, with its lowest 30 atoms held, in a cell of 1.11 nm² by 25 Å, with a dipole correction. Its k-mesh is 2×2 shifted for structures and 3×3 for energies, which are extrapolated from a Gaussian smearing of 0.2 eV. Each energy had a search for lower electronic states. rev-vdW-DF2's also tested for a magnet, and the other methods have spin only where it found one. Free molecules and solids were relaxed in rev-vdW-DF2 too, in cells and meshes of their own, and each method has one cutoff for them and the slab. Atoms count as bonded within 1.22 times the sum of their covalent radii plus 0.1 Å, and hollows of different stacking aren't told apart. Wavenumbers are with the slab held still, so by the reduced mass the stretch of a bond to one of its atoms is too low, by up to about half where that atom is much the lighter.", "search": "The learned potential PET-MAD relaxed 40 starts, which were made by docking it at random sites. It then tried 16 changes to the lowest. Another learned potential relaxed 48 more starts. DFT relaxed 3 of the proposed structures.", "known_errors": ["Against 9 binding energies of H, O and small molecules on Ru, Rh and Ir, derived from measurements, the mean absolute error was 0.33 eV (29% of the mean size) in rev-vdW-DF2, 0.49 (43%) in r²SCAN+rVV10, 0.33 (29%) in optB88-vdW and 0.29 (25%) in RPBE. In rev-vdW-DF2, all of them were too strong. RPBE's error is mostly that of NH₃ and two alkanes, which it binds too weakly or not at all. In rev-vdW-DF2, 7 differences between them of over 0.2 eV (0.61 on average) were 25% off, and 100% had the right sign. So rev-vdW-DF2 missed our pass mark (0.2 eV and 25%, with differences under 50% off and 85% right in sign). Trends between faces are barely tested. No measured case had a halogen, a precursor or a large ligand, or was on Mo or a compound.", "A random 75 early fragments were searched again, about three times as hard and from another seed. In rev-vdW-DF2 that found a state over 0.1 eV lower (3% of a mean formation energy) in 6 of them, by at most 0.8 eV. The larger ones among them had had about 50 to 65 starts on PET-MAD, where later ones have 112."], "first_starts_that_became_something_else_on_PET-MAD": {"B* + I*": 27}, "formation_energy_eV": {"reaction": "BH3(g) + HI(g) → BI* + 2 H2(g)", "rev-vdW-DF2": -2.5, "r²SCAN+rVV10": -2.67, "optB88-vdW": -2.37, "RPBE": -1.88, "range": "0.79 eV, 34% of their mean size (0.30 eV without RPBE)", "signs": "agree"}, "in_rev-vdW-DF2": {"bonded": "B to 4 Mo; I to 2 Mo", "bonds_to_the_slab_Å": {"B1–Mo(s)": [2.11, 2.15, 2.32, 2.64], "I2–Mo(s)": [2.87, 2.9]}, "own_bonds_Å": {"B1–I2": 2.4}, "bader_charge_e": -0.79, "bader_charges_e": {"B1": -0.52, "I2": -0.27}, "work_function_eV": {"clean": 4.45, "with_it": 4.36}, "d_band_centre_of_the_bonded_atoms_when_clean_eV": -0.18, "largest_move_of_a_slab_atom_Å": 0.21, "wavenumbers_cm-1": "31 54 116 268 431 530", "structure_Å": "B1 0.00 0.00 0.84; I2 0.68 1.49 2.60; Mo(s) 0.70 -1.66 -0.62; Mo(s) -1.37 0.18 -0.76; Mo(s) -0.28 2.52 0.09; Mo(s) 1.88 0.71 0.07"}, "doubts": ["Some of these results are doubtful; see the notes after them."], "notes_on_the_results": {"doubts": ["In DFT 2 of its 3 starts didn't stay whole, and the lowest of those became B* + I*, so this minimum may be a high and short-lived one, whose energy is no guide to how strongly the face binds it."]}, "run_times": ["a search for a fragment's poses with the learned potential PET-MAD (68 atoms): 85 s on 16 vCPUs (AMD EPYC).", "relaxations with a learned potential, and not DFT (68 atoms): 11 s on one shared H100.", "rev-vdW-DF2 relaxation of a slab, 4 runs (66 to 68 atoms): 29 to 270 s each on 16 vCPUs (AMD EPYC, Intel Xeon).", "rev-vdW-DF2 single point on a slab, with a search for lower electronic states, 3 runs (66 to 68 atoms): 16 to 451 s each on 16 vCPUs (AMD EPYC).", "r²SCAN+rVV10 single point on a slab, with a search for lower electronic states, 2 runs (66 to 68 atoms): 117 to 330 s each on 16 vCPUs (AMD EPYC, Intel Xeon).", "optB88-vdW single point on a slab, with a search for lower electronic states, 2 runs (66 to 68 atoms): 36 to 173 s each on 16 vCPUs (AMD EPYC, Intel Xeon).", "RPBE single point on a slab, with a search for lower electronic states, 2 runs (66 to 68 atoms): 34 to 41 s each on 16 vCPUs (AMD EPYC).", "rev-vdW-DF2 force constants of an adsorbate by finite differences in the DFT code (68 atoms): 549 s on 16 vCPUs (Intel Xeon)."]}